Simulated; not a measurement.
{"formula": "Mg6AlSn", "space_group": "Amm2", "property": "plasma frequency and Fermi velocity", "method": {"name": "r²SCAN", "program": "The DFT code and BoltzTraP2 26.3.1", "known_error": "In our tests on 28 metals, its plasma frequencies missed the measured ones by 13% in the median and were mostly too high, most of all in the magnets Fe and FeSn, at 1.7 and 2.6 times the measured."}, "notes": ["BoltzTraP2 interpolated the bands from 3478 irreducible k-points. The sums over the Fermi surface are at 300 K, without spin–orbit coupling. The plasma frequency is Drude's, unscreened. All electrons are taken to have one mean free path λ, which isn't calculated. Correlations that make electrons heavier are left out."], "caution": "The crystal's structure or ground state is in some doubt; see the notes after the results.", "structure": {"cell": {"a": 5.067, "b": 6.362, "c": 10.747}, "sites": [["Mg", "2a", 0, 0, 0], ["Mg", "2a", 0, 0, 0.4971], ["Mg", "4d", 0, 0.2421, 0.2464], ["Mg", "4e", 0.5, 0.2497, 0.9162], ["Al", "2b", 0.5, 0, 0.165], ["Sn", "2b", 0.5, 0, 0.6666]], "relaxed_in": "r²SCAN", "starting_structure": "a calculated one from the Alexandria database"}, "values": {"plasma_frequency_eV": 6.2, "rms_fermi_velocity_1e5_m_per_s": 9.64, "resistivity_times_mean_free_path_1e-16_ohm_m2": 13.0, "lowest_plasma_frequency_eV": 5.95, "highest_plasma_frequency_eV": 6.63, "resistivity_times_mean_free_path_along_best_axis_1e-16_ohm_m2": 11.6, "resistivity_times_mean_free_path_along_worst_axis_1e-16_ohm_m2": 14.0}, "ground_state": {"method": "r²SCAN", "program": "dft", "energy_above_hull_meV_per_atom": 91, "magnetic_order": "none"}, "notes_on_the_results": {"notes": ["The plasma frequency is 6.63 eV along a, 5.98 along b and 5.95 along c, with a root mean square of 6.20. On their own k-mesh, these sums have 0.34 states per eV and atom at the Fermi level.", "The resistivity times λ is 11.6 × 10⁻¹⁶ Ω m² along a, 13.8 along c and 14.0 along b, with a harmonic mean of 13.0.", "The remaining notes are on the crystal's structure and ground state.", "Another structure of this formula, one from Alexandria in space group P4/mmm, lies 54 meV per atom below the crystal."]}, "run_times": {"this_property": ["r²SCAN single point with band energies (8 atoms, 240 k-points, bands at 80 k-points): 35 s on 4 vCPUs (Intel Xeon).", "r²SCAN single point with band energies, 9 runs (8 atoms, 240 k-points): from 10 s (bands at 483 k-points) to 33 s (bands at 1,739 k-points) on 16 vCPUs, summing to 3.1 min.", "BoltzTraP2, band interpolation and Boltzmann transport, 4 runs (8 atoms): from 13 s (7 bands, 204 irreducible k-points) to 17 s (7 bands, 1,323 irreducible k-points) on 4 vCPUs (Intel Xeon), summing to 58 s.", "BoltzTraP2, band interpolation and Boltzmann transport (8 atoms, 7 bands, 3,478 irreducible k-points): 48 s on 32 vCPUs (AMD EPYC).", "Together these used 81 vCPU-minutes."]}}